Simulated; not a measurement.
{"formula": "Cs2PtHgH6", "space_group": "P-3m1", "property": "band gap", "method": {"name": "HSE06, without phonons or spin–orbit coupling, but for the values that name the coupling", "program": "dft", "known_error": "In our tests on nine compounds of Pd, Pt or Ir without moments, none an oxide, fluoride or chloride, HSE06 missed the measured gap by 0.3 eV on average, either way."}, "notes": ["The change that spin–orbit coupling makes to the gap is from HSE06 made self-consistent with it."], "structure": {"cell": {"a": 6.03, "c": 8.072}, "sites": [["Cs", "2d", "1/3", "2/3", 0.1859], ["Pt", "1a", 0, 0, 0], ["Hg", "1b", 0, 0, 0.5], ["H", "6i", 0.1284, 0.8716, 0.8828]], "relaxed_in": "r²SCAN", "starting_structure": "a calculated one from the Alexandria database"}, "values": {"band_gap_eV": 3.25, "gap_type": "indirect", "valence_top_at": "H", "conduction_bottom_at": "L", "least_direct_gap_eV": 3.29, "least_direct_gap_at": "L", "band_gap_with_spin_orbit_eV": 3.15, "least_direct_gap_with_spin_orbit_eV": 3.18}, "ground_state": {"method": "r²SCAN", "program": "dft", "energy_above_hull_meV_per_atom": 74, "band_gap_eV": 2.82, "band_gap_with_spin_orbit_eV": 2.69, "magnetic_order": "none"}, "run_times": {"this_property": ["HSE06 single point with band energies, 2 runs (10 atoms): 8 s (18 k-points, bands at 1 k-point) and 18 s (36 k-points, bands at 3 k-points) on 16 vCPUs.", "HSE06+SOC single point with band energies (10 atoms, 18 k-points, bands at 1 k-point): 73 s on 16 vCPUs (Intel Xeon).", "Together these used 26 vCPU-minutes."]}}